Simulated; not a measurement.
{"formula": "BaCuIn2", "space_group": "Cmcm", "property": "plasma frequency and Fermi velocity", "method": {"name": "r²SCAN", "program": "The DFT code and BoltzTraP2 26.3.1", "known_error": "In our tests on 28 metals, its plasma frequencies missed the measured ones by 13% in the median and were mostly too high, most of all in the magnets Fe and FeSn, at 1.7 and 2.6 times the measured."}, "notes": ["BoltzTraP2 interpolated the bands from 2889 irreducible k-points. The sums over the Fermi surface are at 300 K, without spin–orbit coupling. The plasma frequency is Drude's, unscreened. All electrons are taken to have one mean free path λ, which isn't calculated. Correlations that make electrons heavier are left out."], "structure": {"cell": {"a": 4.4, "b": 12.627, "c": 7.842}, "sites": [["Ba", "4c", 0, 0.0416, 0.25], ["Cu", "4c", 0, 0.7655, 0.25], ["In", "8f", 0, 0.327, 0.0594]], "relaxed_in": "r²SCAN", "starting_structure": "a calculated one from the Alexandria database"}, "values": {"plasma_frequency_eV": 3.92, "rms_fermi_velocity_1e5_m_per_s": 6.01, "resistivity_times_mean_free_path_1e-16_ohm_m2": 20.5, "lowest_plasma_frequency_eV": 3.48, "highest_plasma_frequency_eV": 4.34, "resistivity_times_mean_free_path_along_best_axis_1e-16_ohm_m2": 16.8, "resistivity_times_mean_free_path_along_worst_axis_1e-16_ohm_m2": 24.8}, "ground_state": {"method": "r²SCAN", "program": "dft", "energy_above_hull_meV_per_atom": 91, "magnetic_order": "none"}, "notes_on_the_results": {"notes": ["The plasma frequency is 4.34 eV along c, 3.90 along a and 3.48 along b, with a root mean square of 3.92. On their own k-mesh, these sums have 0.44 states per eV and atom at the Fermi level.", "The resistivity times λ is 16.8 × 10⁻¹⁶ Ω m² along c, 21.3 along a and 24.8 along b, with a harmonic mean of 20.5."]}, "run_times": {"this_property": ["r²SCAN single point with band energies (8 atoms, 240 k-points, bands at 83 k-points): 27 s on 4 vCPUs (AMD EPYC).", "r²SCAN single point with band energies, 9 runs (8 atoms, 240 k-points): from 15 s (bands at 172 k-points) to 36 s (bands at 1,444 k-points) on 16 vCPUs, summing to 3.3 min.", "BoltzTraP2, band interpolation and Boltzmann transport, 5 runs (8 atoms): from 6 s (5 bands, 83 irreducible k-points) to 69 s (6 bands, 2,889 irreducible k-points) on 4 vCPUs (AMD EPYC), summing to 1.7 min.", "Together these used 61 vCPU-minutes."]}}